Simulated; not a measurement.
{"formula": "Rb3Pu2ZrSe6", "space_group": "C2/m", "property": "electric field gradients and quadrupole couplings", "method": {"name": "r²SCAN+rVV10", "program": "dft", "known_error": "In our tests on 74 crystals, none a known magnet or with a U, 83 quadrupole couplings lay typically 10% from the measured ones, but small ones can be far off, and in four salts with nearly degenerate d orbitals Fe's Mössbauer splittings were mostly 1.6 to 3 times too large."}, "notes": ["The gradients are for atoms at rest. Vzz is the tensor's principal value of largest size. A coupling is the size of eQVzz/h, for the isotope's tabulated quadrupole moment Q (Stone, IAEA, INDC(NDS)-0833, 2021). A site's number counts its element's sites in the structure's order.", "Spin–orbit coupling is left out, which can move the gradients at and beside Pu. In our tests it moved some heavy elements' by next to nothing, and Bi's in Bi₂Se₃ by over half.", "The gradients are those of the magnetic state, whose order, uneven filling of the orbitals or slight distortion can give a site a gradient or an asymmetry that the structure's symmetry forbids. Where it makes a site's atoms differ, the largest is given. An NQR line leaves out the hyperfine field of that order, which would split it.", "The remaining notes are on the crystal's structure and ground state.", "A partly filled 5f shell has several states in r²SCAN, and a calculation can end in one that is up to 0.1 eV per atom above the lowest, with another gap and another ranking of the magnetic orders. In our tests, r²SCAN's volumes for metals with moments on plutonium ran from 6% too small to 10% too large.", "The ground state's moments on plutonium are the spins alone, without the orbital moments that spin–orbit coupling brings. The real moments on plutonium, and their order, may be quite different, and in many such metals they vanish.", "DFT can miss strong correlation in the 5f bands of plutonium, so the real states at the Fermi level may be quite different.", "r²SCAN+rVV10 can give a metal moments that are too large, or that the real one lacks, and can choose the wrong order."], "caution": "Some of these results are doubtful; see the notes after them.", "values": {"sites": {"Rb1": {"Vzz_1e21_V_per_m2": -5.81, "asymmetry": 0.13, "Vzz_axis": "at 39° to its shortest bond (to Se)", "isotope": "87Rb", "quadrupole_coupling_size_MHz": 18.7, "highest_NQR_line_MHz": 9.4}, "Rb2": {"Vzz_1e21_V_per_m2": -5.5, "asymmetry": 0.03, "Vzz_axis": "at 37° to its shortest bond (to Se)", "isotope": "87Rb", "quadrupole_coupling_size_MHz": 17.8, "highest_NQR_line_MHz": 8.88}, "Pu": {"Vzz_1e21_V_per_m2": null}, "Zr": {"Vzz_1e21_V_per_m2": 0.97, "asymmetry": 0.1, "isotope": "91Zr", "quadrupole_coupling_size_MHz": 4.12, "highest_NQR_line_MHz": 1.23}, "Se1": {"Vzz_1e21_V_per_m2": 5.26, "asymmetry": 0.3}, "Se2": {"Vzz_1e21_V_per_m2": 4.3, "asymmetry": 0.1}}}, "structure": {"cell": {"a": 7.24, "b": 12.697, "c": 8.25, "beta": 107.36}, "sites": [["Rb", "2a", 0, 0, 0], ["Rb", "4g", 0, 0.3282, 0], ["Pu", "4h", 0, 0.1657, 0.5], ["Zr", "2d", 0, 0.5, 0.5], ["Se", "4i", 0.2515, 0, 0.6994], ["Se", "8j", 0.2217, 0.3439, 0.6966]], "relaxed_in": "r²SCAN+rVV10", "starting_structure": "a calculated one from the Alexandria database"}, "ground_state": {"method": "r²SCAN+rVV10", "program": "dft", "energy_above_hull_meV_per_atom": 12, "magnetic_order": "ferromagnetic", "kind_of_order_is_decided_in_this_method": false}, "notes_on_the_results": {"notes": ["In 10²¹ V/m², Vzz comes out as +13.6 (asymmetry 0.32) at Pu. That isn't given as a value, since the f shell may be partly filled, and this calculation can't be relied on for which of its orbitals are filled.", "At Zr, Se1 and Se2, a coarser mesh of k-points may change the gradient by up to a quarter, or by 0.04 × 10²¹ V/m² where it is small.", "The remaining notes are on the crystal's structure and ground state.", "The magnetic order is undecided, since the lowest states are too close to rank with confidence."]}, "run_times": {"this_property": ["r²SCAN+rVV10 single point with electric field gradients, 2 runs (12 atoms, spin-polarised): 3.1 min (240 k-points) and 6.0 min (567 k-points) on 16 vCPUs (Intel Xeon)."]}}